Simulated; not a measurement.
{"compound": "Co(tBu-amd)2", "formula": "C20H42CoN4", "g_per_mol": 397.5, "ligands_with_charges_guessed_from_their_bond_lengths": {"tBu-amd": "CC(C)(C)N=C(C)[N-]C(C)(C)C, bound by 2 N"}, "crystal": "The start is a measured structure (at 193 K, Li et al., 2008, doi:10.1039/b800712h; COD 7003868). As it's used here, it's in Aea2 and is made of molecules, with 2 C20H42CoN4 in a primitive cell.", "method": "Plane-wave PAW DFT in VASP 6.6.1, at 520 eV, without spin–orbit coupling. rev-vdW-DF2 relaxed the crystal, with its cell and in its starting symmetry unless a mode at Γ proved clearly unstable, and the free molecule. r²SCAN-D4, r²SCAN+rVV10 and, in all but the dearest crystals, PBE0-D4 are single points on those structures. The compound is taken to stay this crystal and to evaporate whole: melting, other crystal forms, the loss of a ligand and decomposition weren't calculated, so a value doesn't show that it can be sublimed. Each molecule is in a cube that keeps it over 9 Å from its images, with a dipole correction. The crystal's k-mesh is 2×2×1 for its energies, in a primitive cell of 8.8×8.8×14.7 Å, and repeats over at least 10.5 Å for its relaxation. PBE0's exact exchange is cut off at 7 Å in both phases. No larger or smaller molecule was tried in the vapour. Every method shares rev-vdW-DF2's harmonic vibrations. The crystal has no thermal expansion or disorder, which overstates the entropy of sublimation and the pressure. The gas is ideal, with one conformer and any mirror image. Above its melting point the real pressure is the liquid's, which is lower. The vibrations come from finite differences, of 0.007 Å in the gas and 0.015 Å in the crystal, in a cell of 268 atoms at one k-point, with Phonopy and no dipole–dipole correction. Imaginary modes count as real, and none as under 8 cm⁻¹. By our own approximation, each group that can turn has a weak further spring, so that its entropy tends to a free rotor's and doesn't grow without limit.", "known_errors": ["In a check against measurements, rev-vdW-DF2 met our marks for enthalpies and temperatures, but missed our mark for changes between like compounds. They're mostly halides, carbonyls, cyclopentadienyls and β-diketonates, with no amide or alkoxide. Some vibrations, single points and gases' shapes were redone after its first scores.", "On 69 measured crystals the enthalpy's mean error was 13% in rev-vdW-DF2, 13% in r²SCAN-D4, 19% in r²SCAN+rVV10 and 11% in PBE0-D4, with biases of +8%, +3%, +17% and +3%. Part of that is the measurements', as two of one compound differ by 13% on average, in the 39 that have several. In rev-vdW-DF2 the change between 92 like pairs was off by 14 kJ/mol (81% of its mean size), with the right sign in 40 of the 53 changes of 10 kJ/mol or more.", "On 29, the kelvins at which a measured pressure is reached were off by 8%, 12%, 8% and 12%, in that order of methods, and the pressures by a mean 1.0, 1.6, 1.0 and 1.7 powers of ten. For the 16 metal-organics, hypothetical packings included, log10 of the calculated pressure over the measured one averaged +1.2, +1.9, +0.1 and +2.4, and 9 M(acac)3's entropies of sublimation were 12 to 20% too high, which r²SCAN+rVV10's high enthalpies offset.", "Hypothetical packings were off by 24% in 25 enthalpies and 15% in 6 temperatures, in rev-vdW-DF2. The worst temperature, ZrBr4's, was off by -44%.", "A second DFT program, our DFT code, repeated 44 early crystals' static energies on the same structures. It differed by a mean 1.5% in r²SCAN+rVV10, but was always lower in rev-vdW-DF2: by 4 to 7% for compounds with carbon, and by up to 18% for halides.", "In small crystals, 680 eV (six tested) or finer grids (five) moved the static energies by 0.6% at most. Another 3 Å on the least vacuum and the mesh's least repeat (eleven) moved them by up to 0.3%, or 2% in SbI3. A larger cell for the vibrations moved six crystals' entropies by up to 1.6%, and their lowest optical modes by up to 7%, but in 39 whose first cell had forces of over 0.04 eV/Å it moved the entropy by up to 6%, and in 17 of those a low mode by 10 to 58%. ", "For a random 30 early molecules of over 35 atoms, a longer search of the gas's shapes, from another seed, gained at most 0.6 kJ/mol (0.3% of the static energy). "], "spin": {"net_unpaired_electrons": "3", "about": "The lowest that was found in r²SCAN, for the molecule in its starting shape. It's held in both phases, with the crystal's molecules parallel.", "others_in_kJ_per_mol_above_it": {"1": 80, "5": 320}}, "sublimation": [{"change": "Co(tBu-amd)2, crystal → Co(tBu-amd)2, gas", "static_energy_kJ_per_mol": {"rev-vdW-DF2": 128.2, "r²SCAN-D4": 114.0, "r²SCAN+rVV10": 135.4, "PBE0-D4": 104.6, "range": "30.8 kJ/mol, 26% of their mean size"}, "enthalpy_at_298_K_kJ_per_mol": {"rev-vdW-DF2": 122.5, "r²SCAN-D4": 108.3, "r²SCAN+rVV10": 129.7, "PBE0-D4": 98.9, "range": "30.8 kJ/mol, 27% of their mean size"}, "entropy_at_298_K_and_1_bar_J_per_mol_K": 283, "zero_point_change_kJ_per_mol": -6.0}], "vapour_pressure_over_the_crystal": {"°C": [25, 50, 100, 150], "log10_Pa": {"rev-vdW-DF2": [0.0], "r²SCAN-D4": [0.8, 2.3, 6.4], "r²SCAN+rVV10": [-2.9, -1.2, 1.6, 3.7], "PBE0-D4": [2.5, 3.8, 5.9, 7.5]}, "K_at_which_it_is_133_Pa_(1_Torr)": {"rev-vdW-DF2": 363, "r²SCAN-D4": 320, "r²SCAN+rVV10": 384, "PBE0-D4": 293, "range": "91 K, 27% of their mean size"}}, "parts_of_the_first_static_energy_kJ_per_mol": {"parting_the_rigid_molecules_in_rev-vdW-DF2": 136.9, "their_relaxing_in_the_gas_in_rev-vdW-DF2": -8.7, "the_D4_term_of_r²SCAN-D4": 84.6, "the_D4_term_of_PBE0-D4": 132.9}, "in_rev-vdW-DF2": {"mean_bonds_Å": {"measured": {"Co–N": 2.006}, "relaxed_crystal": {"Co–N": 2.001}, "gas": {"Co–N": 1.988}}, "crystal": {"density_g_per_cm3": 1.166, "short_contacts_between_molecules_Å": {"H···H": 2.09, "C···H": 2.83, "C···C": 3.61}, "lowest_optical_modes_at_Γ_cm-1": "36 39 42 45 48 53 54 58 59 60 63 63", "space_group": "Aea2", "hall_symbol": "A 2 -2ab", "cell_Å_and_degrees": [14.742, 13.498, 11.38, 90.0, 90.0, 90.0], "fractional_sites": "Co 0.0000 0.0000 0.8470; N 0.9686 0.8687 0.7784; N 0.8797 0.9467 0.9012; C 0.1060 0.8322 0.6754; C 0.9592 0.8010 0.5758; C 0.0105 0.1908 0.2432; C 0.7198 0.0066 0.8849; C 0.7698 0.4081 0.5625; C 0.8307 0.5773 0.5277; C 0.8186 0.2845 0.3218; C 0.0079 0.7977 0.6953; C 0.8001 0.9815 0.9668; C 0.8878 0.8663 0.8329; H 0.1064 0.9095 0.6439; H 0.1400 0.7847 0.6101; H 0.1446 0.8294 0.7581; H 0.8882 0.7769 0.5821; H 0.9935 0.7517 0.5124; H 0.9600 0.8773 0.5409; H 0.0508 0.1878 0.3247; H 0.0421 0.1414 0.1778; H 0.9428 0.1610 0.2623; H 0.7422 0.0569 0.8144; H 0.6654 0.0436 0.9353; H 0.6898 0.9407 0.8435; H 0.7474 0.3369 0.5254; H 0.8262 0.8937 0.1236; H 0.7128 0.9391 0.1134; H 0.8892 0.0624 0.0853; H 0.7753 0.6089 0.5809; H 0.8522 0.6324 0.4618; H 0.7495 0.3118 0.3360; H 0.8320 0.2269 0.3885; H 0.8213 0.7488 0.7353"}, "gas": {"Co(tBu-amd)2": {"search": "The learned potential OrbMol-v2 relaxed 32 shaken starts, with any groups turned, and no other isomer tried. DFT relaxed the shape that it has in the crystal's start, and the potential's lowest. They ended within 0.3 kJ/mol.", "ligand_atoms_at_bonding_distance": "Co has 4 N", "dipole_D_in_r²SCAN": 0.01, "symmetry_within_0.3_Å": {"symmetry_number": 2, "is_chiral": true}, "lowest_modes_cm-1": "11 16 22 34 37 38 42 57 57 89 111 123", "structure_Å": "Co 0.001 -0.004 0.003; N -1.722 0.026 -0.989; N -1.570 -0.471 1.129; N 1.529 1.251 0.205; N 1.770 -0.854 -0.316; C -0.929 0.459 -3.202; C -2.944 1.676 -2.379; C -3.062 -0.800 -2.934; C -2.556 0.332 3.260; C -2.634 -2.136 2.660; C -0.464 -1.022 3.176; C 0.374 3.207 0.950; C 2.170 3.442 -0.765; C 2.745 2.893 1.648; C 2.834 -2.167 -2.133; C 1.092 -3.124 -0.628; C 3.362 -2.680 0.298; C -3.916 -0.500 0.169; C 3.919 0.484 -0.159; C -2.196 0.328 -2.341; C -1.843 -0.820 2.524; C 1.743 2.669 0.499; C 2.295 -2.168 -0.688; C -2.420 -0.307 0.107; C 2.421 0.298 -0.101; H -0.266 1.235 -2.789; H -1.187 0.725 -4.239; H -0.372 -0.491 -3.207; H -3.873 1.655 -1.792; H -3.208 1.943 -3.416; H -2.301 2.470 -1.969; H -2.540 -1.765 -2.833; H -3.241 -0.617 -4.005; H -4.041 -0.884 -2.444; H -1.970 1.258 3.159; H -2.659 0.100 4.333; H -3.563 0.523 2.862; H -3.671 -2.043 2.311; H -2.142 -2.930 2.076; H -2.665 -2.453 3.715; H 0.074 -1.846 2.682; H -0.569 -1.258 4.246; H 0.144 -0.111 3.069; H -0.380 3.034 0.167; H 0.429 4.287 1.161; H 0.040 2.684 1.860; H 3.152 3.117 -1.140; H 2.230 4.522 -0.556; H 1.431 3.283 -1.565; H 2.462 2.278 2.517; H 2.737 3.950 1.957; H 3.776 2.638 1.366; H 2.053 -1.808 -2.821; H 3.125 -3.185 -2.438; H 3.714 -1.518 -2.251; H 0.683 -3.160 0.394; H 1.386 -4.142 -0.929; H 0.291 -2.772 -1.298; H 4.299 -2.109 0.240; H 2.980 -2.614 1.330; H 3.601 -3.734 0.086; H -4.307 -0.285 1.169; H -4.169 -1.545 -0.074; H -4.434 0.145 -0.550; H 4.383 -0.218 -0.860; H 4.357 0.304 0.837; H 4.185 1.503 -0.462"}}}, "doubts": ["Some of these results are doubtful; see the notes after them."], "notes_on_the_results": {"doubts": ["Free Co(tBu-amd)2 has 1 mode under 15 cm⁻¹ in size. Unless it's only a group's turning, such a mode swings too far in the harmonic model, and each may overstate the pressure two to four times."]}, "run_times": ["r²SCAN single point on a molecule, to choose its spin, in VASP, 3 runs (67 atoms): 87 to 458 s each on 32 vCPUs (AMD EPYC).", "rev-vdW-DF2 relaxation of a crystal and its cell in VASP (134 atoms): 1,766 s on 16 vCPUs (AMD EPYC).", "rev-vdW-DF2 force constants of a crystal by finite differences in VASP, 13 runs (268 atoms): 2,307 to 5,911 s each on 32 vCPUs (AMD EPYC, Intel Xeon).", "phonons and free energies from the force constants, in Phonopy (134 atoms): 6 s on 4 vCPUs (Intel Xeon).", "single points on a crystal, up to r²SCAN+rVV10, in VASP (134 atoms): 1,257 s on 16 vCPUs (AMD EPYC).", "single points on a crystal, up to PBE0, in VASP (134 atoms): 2,636 s on 32 vCPUs (AMD EPYC).", "rev-vdW-DF2 single point on a molecule in its crystal's shape, in VASP (67 atoms): 291 s on 32 vCPUs (AMD EPYC).", "a search of a molecule's shapes, with the learned potential OrbMol-v2 (67 atoms): 319 s on 8 vCPUs (AMD EPYC).", "rev-vdW-DF2 relaxation of a molecule in VASP, 2 runs (67 atoms): 1,109 to 1,851 s each on 32 vCPUs (AMD EPYC).", "rev-vdW-DF2 force constants of a molecule by finite differences in VASP, 8 runs (67 atoms): 1,936 to 4,078 s each on 32 vCPUs (AMD EPYC).", "single points on a molecule, up to r²SCAN+rVV10, in VASP (67 atoms): 1,414 s on 32 vCPUs (AMD EPYC).", "single points on a molecule, up to PBE0, in VASP (67 atoms): 1,517 s on 32 vCPUs (AMD EPYC)."]}